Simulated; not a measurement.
{"formula": "Li6Ni2O7", "space_group": "P-1", "property": "orbital make-up of the electronic states", "method": {"name": "r²SCAN+U (U = 2.4 eV on Ni), with Löwdin's projections of the states", "program": "our DFT code", "known_error": "In our tests on eleven compounds of Cr to Ni, VASP's U, which acts on other orbitals than our DFT code's, gave the d states 1 to 9 points more of the valence edge, in one made the lowest empty state another band's, and moved the d states' centre up by up to 0.4 eV and the anion's p down by up to 0.6 in the five where those were compared, while another choice of orbitals often changes a share by 10 to 60% of itself."}, "notes": ["Our DFT code projects the states on free atoms' orbitals, made orthogonal by Löwdin's method, and our own script averages over energy, so counts and shares are approximate.", "A shell's centre is the mean energy of the middle 80% of its filled states, over all its element's atoms, and its marks are the means around their 10% and 90% points. Its count includes its share of the bonds, so a formally empty shell has one too.", "What a shell has below the lowest energy that is counted, as in the 2s bands of N, O and F, is left out, so its count can be short.", "Energies are from the valence-band top, and states are counted down to −12 eV. A shell may have gaps between its marks, so its centre is a mean and needn't be a level. Weight in a distant band can pull a mark far out, and the centre too.", "The U lowers the filled states of the shell that it acts on and raises the empty ones, so these figures depend on its size.", "The shares of the highest filled and the lowest empty state are means over any states that are degenerate with them. Those within 0.3 eV can differ, since a flatter band nearby can outweigh that state.", "The rest of the states lies in shells that aren't named, such as most elements' outer s, or in no orbital, as between the atoms. Most metals' empty p shells aren't projected on, so their neighbours' counts and shares take in part of that weight.", "The remaining notes are on the crystal's structure and ground state.", "In a compound of low-spin Fe, Co or Ni without moments, the gap in r²SCAN+U can be too wide as well as too narrow."], "values": {"filled_shells": {"Ni 3d": {"electrons_per_atom": 8.0, "centre_eV": -3.81, "lower_mark_eV": -5.6, "upper_mark_eV": -1.2}, "O 2p": {"electrons_per_atom": 5.1, "centre_eV": -2.4, "lower_mark_eV": -5.3, "upper_mark_eV": -0.5}}, "shares_within_0.3_eV_of_the_valence_band_top_percent": {"O 2p": 94, "Ni 3d": 4, "the rest": 2}, "shares_within_0.3_eV_of_the_conduction_band_bottom_percent": {"Ni 3d": 50, "O 2p": 44, "the rest": 5}, "shares_of_the_highest_filled_state_percent": {"O 2p": 94, "Ni 3d": 5, "the rest": 1}, "shares_of_the_lowest_empty_state_percent": {"Ni 3d": 55, "O 2p": 39, "the rest": 6}}, "structure": {"cell": {"a": 4.831, "b": 4.911, "c": 5.625, "alpha": 87.87, "beta": 73.49, "gamma": 78.82}, "sites": [["Li", "2i", 0.2711, 0.58, 0.4413], ["Li", "2i", 0.2695, 0.1329, 0.1693], ["Li", "2i", 0.2804, 0.1345, 0.7026], ["Ni", "2i", 0.2465, 0.6292, 0.9352], ["O", "1a", 0, 0, 0], ["O", "2i", 0.0043, 0.5072, 0.7732], ["O", "2i", 0.4644, 0.7618, 0.6446], ["O", "2i", 0.4879, 0.7121, 0.1172]], "relaxed_in": "r²SCAN+U (U = 2.4 eV on Ni)", "starting_structure": "a calculated one from the Open Quantum Materials Database"}, "ground_state": {"method": "r²SCAN+U", "program": "our DFT code", "energy_above_hull_meV_per_atom": 60, "magnetic_order": "none"}, "run_times": {"this_property": ["Our DFT code, r²SCAN+U single point with density of states (15 atoms, 252 k-points, 1,584-point k-mesh for the density of states): 40 s on 16 vCPUs (Intel Xeon)."]}}